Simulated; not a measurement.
{"formula": "LuCo3B2", "space_group": "P6/mmm", "property": "relaxed structure and ground state", "method": {"name": "vdW-DF-cx", "program": "VASP 6.6.1", "in_general": "The crystal is relaxed with density functional theory in VASP, a plane-wave PAW code, using vdW-DF-cx, a nonlocal van der Waals functional, with spin. DFT starts from a learned potential's guess (PET-MAD or PET-OMat) where that lies near the starting structure, and from the starting structure too where the guess goes far. A few collinear magnetic orders are tried wherever a moment survives, and the relaxation keeps the starting symmetry unless such an order lowers it. All this is at 0 K, for perfectly ordered crystals, without zero-point energy, spin–orbit coupling or a Hubbard U. VASP gives the energies, forces and stresses, and our own optimiser moves the atoms and the cell, with the stress corrected for the finite cutoff."}, "values": {"volume_Å3_per_atom": 10.38, "density_g_per_cm3": 9.96, "formation_energy_eV_per_atom": -0.578, "band_gap_eV": 0.0, "magnetic_order": "none"}, "structure": {"cell": {"a": 4.893, "c": 3.003}, "sites": [["Lu", "1a", 0, 0, 0], ["Co", "3g", 0.5, 0, 0.5], ["B", "2c", "1/3", "2/3", 0]], "relaxed_in": "vdW-DF-cx", "starting_structure": "a measured one from the Crystallography Open Database", "before_relaxation": {"space_group": "P6/mmm", "cell": {"a": 4.959, "c": 3.035}, "sites": [["Lu", "1a", 0, 0, 0], ["Co", "3g", 0.5, 0, 0.5], ["B", "2c", "1/3", "2/3", 0]]}}, "measured": ["Measured at an unlisted temperature: a = 4.959 Å and c = 3.035 Å (Dopovidi Akademii Nauk Ukrains'koi RSR, Seriya A: Fiziko-Tekhnichni ta Matematichni Nauki, page 939, 1969; COD 1510620). The relaxed volume is 3.7% smaller."], "notes_on_the_results": {"notes": ["Relaxed LuCo₃B₂: space group P6/mmm, 6 atoms in the primitive cell, 10.38 Å³ per atom, 9.96 g/cm³", "Neighbours: Lu has 6 B at 2.82 Å, 12 Co at 2.87 Å and 2 Lu at 3.00 Å. Co has 4 B at 2.06 Å, 4 Co at 2.45 Å and 4 Lu at 2.87 Å. B has 6 Co at 2.06 Å and 3 Lu at 2.82 Å [BCo₆Lu₃ tricapped trigonal prism].", "Formation energy: −0.578 eV per atom, from hcp Lu (space group P6_3/mmc), ferromagnetic hcp Co (space group P6_3/mmc) and α-rhombohedral B (space group R-3m).", "Magnetism: no moments. No lower state came from starting with parallel or opposed spins.", "Band gap (vdW-DF-cx): none, so it is a metal. The density of states at the Fermi level, averaged over about 0.1 eV, is 0.51 per eV per atom."]}, "run_times": {"this_calculation": ["VASP, vdW-DF-cx single point, 14 runs: from 19 s (6 atoms, 539 k-points, light settings) to 3.9 min (12 atoms, 288 k-points, spin-polarised, light settings) on 16 vCPUs, summing to 19 min.", "The learned potential PET-OMat, finite-difference Hessian to precondition DFT's relaxation, 2 runs (6 atoms): 9 s each on 4 vCPUs (Intel Xeon).", "VASP, vdW-DF-cx relaxation, 2 runs (6 atoms, 4 steps): 2.4 min (360 k-points) and 2.7 min (832 k-points) on 16 vCPUs.", "VASP, vdW-DF-cx single point with band energies (6 atoms, 832 k-points, bands at 180 k-points): 78 s on 16 vCPUs (AMD EPYC).", "Together these used 6.8 vCPU-hours."]}}